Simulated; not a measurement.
{"formula": "La2NBr2F", "space_group": "Ibam", "property": "effective masses", "method": {"name": "r²SCAN without spin–orbit coupling or phonons, as the bare bands' conductivity masses, averaged over each edge's carriers at 300 K", "program": "The DFT code and BoltzTraP2 26.3.1", "known_error": "In our tests against HSE06 with spin–orbit coupling, r²SCAN's mean masses were 8% off for the electrons of 12 semiconductors and 13% off for the holes of nine, which were mostly too light."}, "notes": ["A carrier's mass is the harmonic mean over directions.", "The distance to the next band is the least at one k-point, among the states within 0.1 eV of the edge.", "Coordinates of k are in the reciprocal axes of the conventional cell.", "The remaining notes are on the crystal's structure and ground state.", "The gap of a halide in r²SCAN is typically 25 to 35% too narrow, by our tests."], "structure": {"cell": {"a": 6.016, "b": 14.862, "c": 5.983}, "sites": [["La", "8j", 0.2154, 0.0838, 0], ["N", "4a", 0, 0, 0.25], ["Br", "8j", 0.2323, 0.3193, 0], ["F", "4b", 0.5, 0, 0.25]], "relaxed_in": "r²SCAN", "starting_structure": "a calculated one, made by putting other elements into a structure from the Materials Project or the Crystallography Open Database and relaxing it with the learned potential PET-OMat"}, "values": {"electron_mass_mₑ": 0.71, "electron_masses_by_direction_mₑ": {"along a": 0.58, "along c": 0.59, "along b": 1.2}, "electron_density_of_states_mass_mₑ": 0.73, "effective_density_of_conduction_states_at_300_K_per_cm3": 1.6e+19, "conduction_bottom_at": "Γ", "distance_to_the_next_conduction_band_eV": 0.76, "hole_mass_mₑ": 2.5, "hole_masses_by_direction_mₑ": {"along c": 0.96, "along b": 8.1, "along a": 23}, "hole_density_of_states_mass_mₑ": 5.9, "effective_density_of_valence_states_at_300_K_per_cm3": 3.6e+20, "valence_top_at": "near k = (0.27, 0, 0)", "distance_to_the_next_valence_band_eV": 0.0}, "ground_state": {"method": "r²SCAN", "program": "dft", "energy_above_hull_meV_per_atom": 0, "magnetic_order": "none"}, "notes_on_the_results": {"notes": ["The valence band comes within 0.02 eV of its top at Γ too."]}, "run_times": {"this_property": ["r²SCAN single point with band energies, 3 runs (12 atoms, 32 k-points): from 9 s (bands at 1 k-point) to 21 s (bands at 9 k-points) on 4 vCPUs (Intel Xeon), summing to 47 s.", "r²SCAN single point with band energies, 4 runs (12 atoms, 32 k-points): from 9 s (bands at 320 k-points) to 41 s (bands at 253 k-points) on 16 vCPUs, summing to 1.8 min.", "BoltzTraP2, band interpolation and Boltzmann transport (12 atoms, 4 bands, 514 irreducible k-points): 14 s on 4 vCPUs (AMD EPYC).", "Together these used 32 vCPU-minutes."]}}